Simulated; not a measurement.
{"series": "Ions by the loss of cod from Ru(cod)L (L neutral), in the gas", "what_changes": "the ligand L", "about": "These values are gathered from the members' own records, and the series may have further members that aren't given here. A pair of members is compared in the methods that have both. The methods disagree on it if two put it in opposite orders, each by more than any stated margin, and it's otherwise too close to tell if one is within that margin. Signs are counted likewise. A percentage is null where the mean size is within the margin. Agreement between methods doesn't show that they're right.", "quantities": [{"quantity": "the threshold at 0 K of dissociative ionisation, in eV", "methods_and_checks": ["A threshold is the least energy that an electron has to bring for the parts at rest, with no barrier or resonance calculated, and a negative one means that the step gives out energy. Single points in PySCF, in a triple-zeta basis with diffuse functions (quadruple zeta for CCSD(T)), on ωB97X-D3(BJ) structures, with a shared spin–orbit shift and, unless the value is vertical, zero-point energy. A member may never have been made. Each ion has the lowest form that any start reached. Other isomers weren't searched for, and may lie lower. The check that follows covers only the members that are marked as within it. On 16 measured thresholds of dissociative ionisation (of halomethanes, three hydrides and three carbonyls), ωB97M-V is off by a mean of 0.25 eV (2.1%), which passes the limit of 3% that was set beforehand, as do its trends."], "members": [{"member": "e⁻ + Ru(C6H6)(cod) → Ru(C6H6)⁺ + cod + 2 e⁻ (L = C6H6, benzene)", "ωB97M-V": 9.63, "PBE0-D3(BJ)": 9.89, "r²SCAN-D4": 10.16, "B2GP-PLYP-D3(BJ)": 10.54}, {"member": "e⁻ + Ru(PhEt)(cod) → Ru(PhEt)⁺ + cod + 2 e⁻ (L = PhEt, ethylbenzene)", "ωB97M-V": 9.55, "PBE0-D3(BJ)": 9.77, "r²SCAN-D4": 10.01, "B2GP-PLYP-D3(BJ)": 10.42}, {"member": "e⁻ + Ru(cod)(CO) → Ru(CO)⁺ + cod + 2 e⁻ (L = CO, carbonyl)", "note": "ωB97M-V lies 0.43 eV outside the other functionals' range for this value, so the main value is unsure. In smaller compounds of transition metals where it did so, CCSD(T) usually lay towards the others.", "ωB97M-V": 9.88, "PBE0-D3(BJ)": 10.31, "r²SCAN-D4": 10.72, "B2GP-PLYP-D3(BJ)": 10.86}], "agreement": {"margin": 0.05, "all methods": {"on_each_member's_sign": {"agree": 3, "disagree": 0}, "on_each_pair's_order": {"agree": 3, "disagree": 0}}, "PBE0-D3(BJ) against ωB97M-V": {"on_each_member's_sign": {"agree": 3, "disagree": 0}, "on_each_pair's_order": {"agree": 3, "disagree": 0}, "mean_difference": 0.303, "mean_absolute_difference_as_percent_of_the_mean_size": 3.1, "mean_absolute_difference_in_changes_between_members_as_percent_of_their_mean_size": 63.6}, "r²SCAN-D4 against ωB97M-V": {"on_each_member's_sign": {"agree": 3, "disagree": 0}, "on_each_pair's_order": {"agree": 3, "disagree": 0}, "mean_difference": 0.61, "mean_absolute_difference_as_percent_of_the_mean_size": 6.3, "mean_absolute_difference_in_changes_between_members_as_percent_of_their_mean_size": 115.2}, "B2GP-PLYP-D3(BJ) against ωB97M-V": {"on_each_member's_sign": {"agree": 3, "disagree": 0}, "on_each_pair's_order": {"agree": 3, "disagree": 0}, "mean_difference": 0.92, "mean_absolute_difference_as_percent_of_the_mean_size": 9.5, "mean_absolute_difference_in_changes_between_members_as_percent_of_their_mean_size": 33.3}}}, {"quantity": "the threshold at 0 K of dissociative attachment, with the electron on what remains, in eV", "methods_and_checks": ["A threshold is the least energy that an electron has to bring for the parts at rest, with no barrier or resonance calculated, and a negative one means that the step gives out energy. Single points in PySCF, in a triple-zeta basis with diffuse functions (quadruple zeta for CCSD(T)), on ωB97X-D3(BJ) structures, with a shared spin–orbit shift and, unless the value is vertical, zero-point energy. A member may never have been made. Each ion has the lowest form that any start reached. Other isomers weren't searched for, and may lie lower. Thresholds of attachment aren't checked against measurements."], "members": [{"member": "e⁻ + Ru(C6H6)(cod) → Ru(C6H6)⁻ + cod (L = C6H6, benzene)", "ωB97M-V": 3.23, "PBE0-D3(BJ)": 3.18, "r²SCAN-D4": 3.19, "B2GP-PLYP-D3(BJ)": 3.69}, {"member": "e⁻ + Ru(PhEt)(cod) → Ru(PhEt)⁻ + cod (L = PhEt, ethylbenzene)", "ωB97M-V": 3.32, "PBE0-D3(BJ)": 3.26, "r²SCAN-D4": 3.24, "B2GP-PLYP-D3(BJ)": 3.76}, {"member": "e⁻ + Ru(cod)(CO) → Ru(CO)⁻ + cod (L = CO, carbonyl)", "note": "In the reference determinant of B2GP-PLYP-D3(BJ), Ru(CO)⁻ is a mixture of spins (⟨S²⟩ is 1.43, against 0.75 for a pure doublet), which makes B2GP-PLYP-D3(BJ) less sure.", "ωB97M-V": 1.57, "PBE0-D3(BJ)": 1.69, "r²SCAN-D4": 1.72, "B2GP-PLYP-D3(BJ)": 2.11}], "agreement": {"margin": 0.05, "all methods": {"on_each_member's_sign": {"agree": 3, "disagree": 0}, "on_each_pair's_order": {"agree": 2, "disagree": 0, "too_close_to_tell": 1}}, "PBE0-D3(BJ) against ωB97M-V": {"on_each_member's_sign": {"agree": 3, "disagree": 0}, "on_each_pair's_order": {"agree": 3, "disagree": 0}, "mean_difference": 0.00333, "mean_absolute_difference_as_percent_of_the_mean_size": 2.8, "mean_absolute_difference_in_changes_between_members_as_percent_of_their_mean_size": 10.3}, "r²SCAN-D4 against ωB97M-V": {"on_each_member's_sign": {"agree": 3, "disagree": 0}, "on_each_pair's_order": {"agree": 2, "disagree": 0, "too_close_to_tell": 1}, "mean_difference": 0.01, "mean_absolute_difference_as_percent_of_the_mean_size": 3.3, "mean_absolute_difference_in_changes_between_members_as_percent_of_their_mean_size": 13.1}, "B2GP-PLYP-D3(BJ) against ωB97M-V": {"on_each_member's_sign": {"agree": 3, "disagree": 0}, "on_each_pair's_order": {"agree": 3, "disagree": 0}, "mean_difference": 0.48, "mean_absolute_difference_as_percent_of_the_mean_size": 17.7, "mean_absolute_difference_in_changes_between_members_as_percent_of_their_mean_size": 5.7}}}]}